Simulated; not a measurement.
{"formula": "Er5Si3", "space_group": "P6_3/mcm", "property": "relaxed structure and formation energy", "method": {"name": "r²SCAN", "program": "our DFT code", "known_error": "On compounds of trivalent lanthanides with 4f in the core in our tests, it missed measured volumes by 1.5% and five formation enthalpies by 0.1 eV per atom on average. Its competing phases and elements may have used one too. Put on one zero, their energies agreed within 0.13 meV per atom in nine of ten, but about one magnetic run in fifty ended in another state."}, "notes": ["A learned potential took the relaxation's first steps, and DFT finished it. No distortion of lower symmetry was looked for, except any that an order of spins or orbitals brings, so the crystal may be unstable against one.", "The hull is built from a list of measured and predicted phases of these elements, in the same method. Most of those were relaxed by a learned potential and then loosely by DFT, which in a few left the potential's cell as it was.", "The states at the Fermi level are averaged over about 0.1 eV.", "A label such as Er1 counts that element's sites, in the structure's order.", "Er is calculated as trivalent, with its 4f electrons held in the core, so their moment and levels are left out. Its PAW file is pslibrary's, regenerated with an added f projector that was set by agreement with VASP."], "structure": {"cell": {"a": 8.33, "c": 6.264}, "sites": [["Er", "4d", "1/3", "2/3", 0], ["Er", "6g", 0.2427, 0, 0.25], ["Si", "6g", 0.6059, 0, 0.25]], "relaxed_in": "r²SCAN", "before_relaxation": {"source": "a calculated one from the Materials Project", "space_group": "P6_3/mcm", "cell": {"a": 8.322, "c": 6.274}, "sites": [["Er", "4d", "1/3", "2/3", 0], ["Er", "6g", 0.2423, 0, 0.25], ["Si", "6g", 0.6058, 0, 0.25]]}}, "values": {"formation_energy_eV_per_atom": -0.78, "energy_above_hull_meV_per_atom": 0, "band_gap_eV": 0.0, "states_at_fermi_level_per_eV_per_atom": 0.47, "unenhanced_sommerfeld_coefficient_mJ_per_K2_per_mol_of_atoms": 1.11, "density_g_per_cm3": 8.12, "volume_Å3_per_atom": 23.53, "magnetic_order_without_4f_moments": "none", "dimensions_of_bonding": 3, "is_polar": false, "nearest_neighbours_Å": {"Er–Si": 2.87}, "neighbours": {"Er1": "6 Si at 3.00 Å and 8 Er (2 at 3.13 and 6 at 3.58 Å)", "Er2": "5 Si (2 at 2.87, 1 at 3.03 and 2 at 3.38 Å) and 10 Er (2 at 3.50, 4 at 3.58 and 4 at 3.73 Å)", "Si": "9 Er at 2.87 to 3.38 Å"}, "shortest_distances_of_other_pairs_Å": {"Si–Si": 3.6}, "lowest_mixture_of_other_formulas": [{"formula": "Er3Si2", "space_group": "P4/mbm", "share_of_atoms": 0.938, "formation_energy_eV_per_atom": -0.771, "structure_is_by_analogy": true}, {"formula": "Er", "share_of_atoms": 0.062}], "energy_above_that_mixture_meV_per_atom": -57}, "measured": ["Measured: density 8.267 g/cm³ (X-ray)."], "notes_on_the_results": {"notes": ["The formation energy is relative to hcp Er (with weak ferromagnetic 5d moments in r²SCAN; another order or stacking of that metal may lie slightly lower) and diamond Si.", "Learned potentials relaxed some other structures of this formula and put them higher, and DFT didn't calculate them. The nearest is in space group I4/mcm, and is estimated to lie about 60 meV per atom higher.", "The relaxed crystal is itself among the listed phases, one from the Materials Project, and the Materials Project or the COD lists a sample in its space group.", "Formation energies here have false steps from one lanthanide to the next. The energy above the hull mostly cancels these steps. These calculations overstate the lanthanides' contraction. In our r²SCAN tests against measured cells, insulators' volumes were typically 2% too large with Pr or Nd and 1 to 2% too small with Dy to Tm, against 0.5% too large with Y, La or Lu.", "No lower state came from starting with parallel or opposed spins.", "In r²SCAN the crystal came out without moments, but a metal with much Er can have a lower state with weak 5d moments, as the element has. Its formation energy, and any height above the hull, would then be slightly too high."]}, "run_times": {"relaxation_and_ground_state": ["The learned potential PET-OMat, first guess at the structure, which DFT may not use (16 atoms): 9 s on 4 vCPUs (AMD EPYC).", "Our DFT code, r²SCAN single point, 4 runs (16 atoms): from 16 s (6×6×6 k-mesh, light settings) to 33 s (288 k-points) on 4 vCPUs (AMD EPYC), summing to 95 s.", "Our DFT code, r²SCAN single point, 8 runs (spin-polarised, light settings): from 10 s (16 atoms, 150 k-points) to 49 s (32 atoms, 108 k-points) on 16 vCPUs (AMD EPYC), summing to 2.9 min.", "Our DFT code, r²SCAN relaxation (16 atoms, 150 k-points, 6 steps): 11 s on 16 vCPUs (AMD EPYC).", "Our DFT code, r²SCAN single point with band energies (16 atoms, 175 k-points, bands at 78 k-points): 14 s on 16 vCPUs (AMD EPYC).", "Together these used 59 vCPU-minutes."]}}